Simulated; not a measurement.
{"formula": "HfI2Cl2", "space_group": "P2/c", "property": "spin–orbit splittings at the band edges", "method": {"name": "r²SCAN with spin–orbit coupling", "program": "dft", "known_error": "In our tests on 11 semiconductors with no atom heavier than tellurium, r²SCAN's split-off energies were typically 5% under the measured ones (in Carrier and Wei, arXiv:cond-mat/0403409), while its gaps are usually too narrow, and its spin splittings have had only one test against measurement (Sakano et al., arXiv:1205.3005)."}, "notes": ["The bands, and so the gap, were made self-consistent with spin–orbit coupling, with no atom moved.", "The crystal has an inversion, which with time reversal keeps every level twofold, so no band's spins are split.", "Coordinates of k are in the reciprocal axes of the conventional cell.", "The remaining notes are on the crystal's structure and ground state.", "The gap of a halide in r²SCAN+rVV10 is typically 25 to 35% too narrow, by our tests.", "With spin–orbit coupling a gap in r²SCAN+rVV10 is usually too narrow, so it needn't be nearer the real one than the gap without."], "values": {"r²SCAN_gap_without_the_coupling_eV": 2.73, "r²SCAN_gap_with_the_coupling_eV": 2.58, "valence_top_at": "near k = (0.33, 0.5, −0.38)", "conduction_bottom_at": "zone-boundary point k = (0, 0.5, 0)", "valence_spin_splitting_meV": 0, "valence_spin_splitting_coefficient_α_eV_Å": 0, "conduction_spin_splitting_meV": 0, "conduction_spin_splitting_coefficient_α_eV_Å": 0}, "structure": {"cell": {"a": 6.397, "b": 8.809, "c": 6.176, "beta": 98.53}, "sites": [["Hf", "2e", 0, 0.1385, 0.25], ["I", "4g", 0.2685, 0.3403, 0.4663], ["Cl", "4g", 0.218, 0.0859, 0.9594]], "relaxed_in": "r²SCAN+rVV10", "starting_structure": "a calculated one, made by putting other elements into a structure from the Materials Project or the Crystallography Open Database and relaxing it with the learned potential PET-OMat"}, "ground_state": {"method": "r²SCAN+rVV10", "program": "dft", "energy_above_hull_meV_per_atom": 6, "magnetic_order": "none"}, "notes_on_the_results": {"notes": ["Without the coupling, neither edge is a threefold level that lies clear of the other bands, so no split-off energy is given."]}, "run_times": {"this_property": ["r²SCAN single point, 2 runs (10 atoms): 14 s (36 k-points) and 26 s (108 k-points) on 4 vCPUs (Intel Xeon).", "r²SCAN single point with band energies (10 atoms, 36 k-points, bands at 88 k-points): 12 s on 16 vCPUs (Intel Xeon).", "r²SCAN single point with band energies, 2 runs (10 atoms, 36 k-points): 22 s (bands at 29 k-points) and 29 s (bands at 46 k-points) on 4 vCPUs (Intel Xeon).", "r²SCAN+SOC single point with band energies (10 atoms, 36 k-points, with a search for the band edges over many further k-points): 23 s on 16 vCPUs (Intel Xeon).", "Together these used 15 vCPU-minutes."]}}